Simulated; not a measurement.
{"film": "amorphous In–Ga–Zn oxide (In:Ga:Zn = 1:2:1)", "defect": "one added H", "method": "Plane-wave PAW DFT in VASP 6.6.1, with the potentials In_d, Ga_d_GW, Zn, O and H, at 450 eV, in a periodic amorphous cell of about 72 metal atoms, made self-consistent at the one k-point (¼, ¼, ¼). Each run begins with a rough one in PBEsol, which in a charged cell gives a BRMIX warning, as it starts from neutral atoms. Every run is a single point at a structure that r²SCAN relaxed in our DFT code, in a cell that a learned potential had quenched. A defect's structure is a minimum from a search about one site. It needn't be the lowest there, nor its charge the stable one. The cell has one defect for about 100 O, and a uniform background cancels any charge. Its O are matched to the perfect film's by the least movement, which also names any vacant site, and a distance from the defect is from the nearest of that site and its H. r²SCAN and LAK are meta-GGAs, and HSE06 is a screened hybrid. A shift is a core electron's binding energy, as XPS sees it, less its element's mean in the perfect cell. An initial-state shift has no hole, and is that of the depth of r²SCAN's 1s level, for the metals too. A shift with the hole comes from the cost in total energy of taking an electron from one atom's O 1s, In 3d, Ga 2p or Zn 2p shell and out of the cell, while the valence electrons relax, without spin, and the atoms and the other core electrons are held. That cost less the 1s level's depth is set against its mean over eight O, or two atoms of that metal, drawn at random from the perfect cell, and the difference is added to the initial-state shift. A defect's cell is aligned with the perfect one on the levels of the half of the atoms that lie furthest from the defect. The atoms described are any hydroxyl's O, the nearest metal to any H on metal and, where electrons are trapped, the nearby metal or pair of metals whose spheres gain most s electrons in r²SCAN. Beside an H, those must also match the metals that hold the electrons in our DFT code. If that leaves no O or no metal, the most changed one is added, which is that within 4 Å whose 1s level the defect moves most, up or down. In, Ga and Zn count as bonded to O within 2.65, 2.35 and 2.5 Å, and to H within 2.45, 2.2 and 2.25, and H to O within 1.3.", "film's_making": "The film is modelled by 8 cubic, periodic and stoichiometric cells of 171 atoms, with no surface and no hydrogen of their own. A learned potential cooled each from a melt, at 10 K/ps from 1,900 to 700 K, at no pressure. r²SCAN relaxed the cells to zero pressure, though a cube keeps a shear stress of about 1 GPa, and aged them: it put a vacancy (neutral, and +2) or a proton at each O, or a hydride beside each metal atom, relaxed, undid that and relaxed again, and kept any form that was over 0.04 eV lower with no O–O or metal–metal bond. A wider search can still find lower ones. A sputtered or ALD film isn't made so, and its structure may differ.", "known_errors": "An initial-state shift can have the wrong sign beside a defect: in our first 450 or so defects, r²SCAN's hole added 0.4 to 1.0 eV at a hydroxyl, and took 0.3 to 1.0 eV from a metal with trapped electrons, 0.2 ± 0.1 from a hydride's metal and 0.1 ± 0.2 from an O beside a vacancy. Beside a charged defect that was alone, with no free carriers, the shifts would be roughly 0.2 eV higher for each positive charge and lower for each negative one, which can be 100% of them, and that isn't added. The few drawn atoms leave the zero of the shifts with a hole unsure by about 0.04 eV, or 8% of a shift of 0.5 eV. In five defects' cells, a cutoff of 600 eV or four k-points moved r²SCAN's shifts by at most 0.01 eV, or 2% of their mean size. Between gases, such shifts were within about 5% of those of PySCF with all electrons, though each metal had only two or three gases. No larger cell was tried, and no second code has repeated a film.", "lab_check": "Against hydroxyls' measured O 1s shifts in eight crystalline hydroxides and oxyhydroxides, r²SCAN's were 14% (0.16 eV) off on average, mostly too small, which passes our bar of 25%. LAK's and HSE06's were 12% off. In amorphous InGaZnO₄, ZnGa₂O₄ and ZnAl₂O₄, seven separations of O 1s from a metal's line, less the same in that metal's own oxide, were 92% (0.23 eV) off in r²SCAN, which misses that bar, though the sources themselves scatter by 0.1 to 0.3 eV. The shifts of metal–metal bonds in GaSe and InSe had the right sign and were 33% too small, but are too few for a test. No shift at a vacancy or a hydride was checked.", "series": "XPS shifts: added H atoms in amorphous In–Ga–Zn oxide (In:Ga:Zn = 1:2:1)", "cell": {"name": "cell 1, site 132", "atoms_with_no_defect": "In18 Ga36 Zn18 O99", "side_Å": 12.86, "film's_density_g/cm³": 5.66}, "charge": "−1", "hydrogen_is": "a hydroxyl", "atoms_within_4_Å_of_the_defect_or_described_below,_by_their_numbers_in_this_cell,_xyz_in_Å": "H 171: 0.00 0.00 0.00; O 74: -0.47 0.85 0.07; O 159: 0.99 -1.53 0.88; Ga 38: 0.76 2.22 0.59; Zn 60: 0.73 -0.15 2.36; Zn 63: -2.41 0.37 -0.45; In 5: 2.11 -0.08 -1.48; O 75: 2.43 1.26 0.18; Ga 20: -0.69 -2.29 1.36; O 132: -2.20 -1.77 0.41; Zn 57: -0.27 -0.01 -2.88; O 90: -1.97 -0.55 -2.14; O 100: -0.83 -1.18 2.79; O 119: 0.95 1.83 2.42; O 153: 2.97 -1.92 -0.97; Ga 28: 2.56 -2.58 0.68; O 96: -0.79 3.54 0.80; In 4: -2.18 -2.68 -1.49; O 140: 1.22 3.55 -0.72; O 86: -2.22 1.83 2.70; O 88: -3.21 2.31 -0.23", "about_this_form": ["Its H is bonded as at charge +1, and metals nearby trap the two further electrons. Except in Ga-rich films with no In, such forms nearly always lie over their site's form at +1 in HSE06, even with the Fermi level at the conduction edge."], "atoms": [{"line": "O 1s of atom 74", "is": "a hydroxyl's O", "neighbours_(and_how_many_O_each_metal_has)": "Ga at 1.92 Å (5 O), Zn at 2.07 Å (5 O); H at 0.971 Å", "from_the_defect_Å": 0.97, "in_the_perfect_film": "Ga at 1.87 Å (5 O), Zn at 2.02 Å (5 O), In at 2.20 Å (5 O)", "moved_from_there_Å": 0.4, "initial-state_shift_in_r²SCAN_eV": 0.78, "of_which_the_change_from_the_perfect_film_eV": 1.0, "shift_with_the_hole_eV": {"r²SCAN": 1.31, "LAK": 1.44, "HSE06": 1.3}}, {"line": "In 3d of atom 5", "is": "a metal with a share of the trapped electrons", "neighbours": "O at 2.10, 2.16 and 2.35 Å; nearest metal Zn at 2.76 Å", "from_the_defect_Å": 2.58, "in_the_perfect_film": "O at 2.08, 2.09, 2.10, 2.20 and 2.28 Å; nearest metal Ga at 3.02 Å", "moved_from_there_Å": 0.78, "s_electrons_gained_in_r²SCAN": 0.26, "initial-state_shift_in_r²SCAN_eV": 0.22, "of_which_the_change_from_the_perfect_film_eV": 0.18, "shift_with_the_hole_eV": {"r²SCAN": -0.32, "LAK": -0.3, "HSE06": -0.34}}], "other_atoms_within_4_Å": {"columns": "the atom (and its neighbours), its distance from the defect in Å, its initial-state shift in r²SCAN, and the change in that from the perfect film, in eV", "rows": ["O 159 (Ga2Zn, was InGa2Zn) 2.02 0.21 -0.21", "Ga 38 (5 O) 2.42 0.46 0.32", "Zn 60 (4 O) 2.47 0.29 -0.03", "Zn 63 (5 O) 2.48 -0.13 0.01", "O 75 (InGa2) 2.74 -0.01 0.13", "Ga 20 (4 O) 2.75 -0.07 0.00", "O 132 (InGa2Zn) 2.85 0.24 0.07", "Zn 57 (3 O, was 4 O) 2.89 0.16 0.24", "O 90 (InZn3) 2.96 -0.07 0.05", "O 100 (GaZn2) 3.15 -0.33 0.04", "O 119 (InGaZn2) 3.18 0.49 -0.15", "O 153 (In2Ga) 3.67 -0.32 -0.11", "Ga 28 (4 O) 3.70 -0.09 -0.11", "O 96 (Ga3) 3.71 0.18 0.06", "In 4 (5 O) 3.76 -0.30 0.09", "O 140 (Ga3) 3.82 0.83 0.17", "O 86 (Ga2Zn) 3.95 0.03 -0.07", "O 88 (InGa2Zn) 3.96 0.21 0.06"]}, "initial-state_shifts_in_r²SCAN_of_the_cell's_98_O_other_than_a_hydroxyl's": {"mean_change_from_the_perfect_film_of_the_11_within_4_Å_eV": 0.0, "greatest_eV": {"here": 0.98, "at_the_same_sites_in_the_perfect_film": 0.74}, "number_over_+0.8_eV": {"here": 3, "at_the_same_sites_in_the_perfect_film": 0}}, "rough_addition_to_the_shifts_beside_the_defect_if_it_were_alone,_with_no_background_or_free_carriers,_as_a_point_charge_in_the_film's_calculated_static_permittivity_eV": -0.21, "mean_seconds_for_one_hole_on_16_vCPUs,_with_the_last_two_starting_from_r²SCAN's_orbitals": {"the start in PBEsol": 290, "r²SCAN": 436, "LAK": 541, "HSE06": 2801}, "run_times": ["r²SCAN ground state, with core levels and field gradients, in VASP, 2 runs (171 to 172 atoms): 496 to 694 s each on 16 vCPUs (AMD EPYC).", "single points with a core hole in r²SCAN, then LAK, then HSE06, in VASP, 2 runs (172 atoms): 3,841 to 4,299 s each on 16 vCPUs (Intel Xeon).", "LAK ground state, with core levels and field gradients, in VASP (172 atoms): 828 s on 16 vCPUs (AMD EPYC).", "HSE06 ground state, with core levels and field gradients, in VASP (172 atoms): 2,955 s on 16 vCPUs (Intel Xeon)."]}